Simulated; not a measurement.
{"material": "amorphous SiO₂/largely crystalline HfO₂ with an oxide layer of 75% Zr and 25% Ga", "family": "dipole layers between amorphous silica and largely crystalline hafnia", "design": {"dopant": "Ga", "codopant": "Zr", "share": 75}, "added_cations_1e14_per_cm2": {"Ga": 1.81, "Zr": 5.44}, "method": "Learned potentials made this structure. NEP89 quenched the two films, and PET-MAD relaxed them, and then, with every mass set to 25 u, melted the middle of the stack at 5000 K, held it at 3200 K for 4.5 ps, cooled it to 1400 K in 9 ps and then to 100 K, and relaxed it. r²SCAN at 500 eV (PAW, Γ point, dipole correction) then relaxed it for up to 12 steps, towards 0.12 eV/Å. Atoms tagged 0 stayed where the potentials put them, and those tagged 2 moved as one body. The undoped stacks' and crystalline oxides' values were calculated beforehand in the DFT code, with the same PAW files. A threshold shift is the vacuum step of a blank, which is the same stack with a layer of HfO₂, less this stack's.", "check_against_measurements": "This method missed its check: for six elements, differences between mean shifts were 0.32 V off, where 0.25 was allowed and predicting no change gives 0.44. That supports a large change's direction, and not its size. The other quantities are unchecked. No measured shift was compared for Ga. No measured shift was compared for Zr.", "limits": "There is no silicon channel, gate metal or fixed charge, and the layer was put at the interface by hand. The potentials have no explicit long-range electrostatics. PET-MAD's energies favour large dipoles more than r²SCAN's do, so it probably exaggerates differences between layers. The slab's free faces can set its gap. The melt's height is fixed by an assumed volume for each oxide, which the added thickness mostly repeats.", "note": "This is one small glass. Its step scatters from glass to glass by 0.6 to 1.2 V, depending on the layer, so only the mean of many is a prediction. A state's shares are as the DFT code divides it among the atoms, and another division would give other shares.", "zero_of_the_shifts": "The blank only adds HfO₂ to HfO₂, which should shift nothing, yet its vacuum step lies 0.26 ± 0.05 V from that of the stack with no layer, for an unknown cause. So the zero of these shifts is unsure by about that much, and those from the blank were mostly more negative than the measured ones. This layer's mean shift is negative from the blank and positive from the stack with no layer, so the calculation doesn't show which way it moves a threshold.", "threshold_shift_of_all_cells_V": {"mean": -0.152, "standard_error": 0.068, "cells": 128, "mean_from_the_stack_with_no_layer": 0.113}, "r2SCAN": {"vacuum_step_hafnia_less_silica_eV": -1.624, "slab_gap_eV": 3.997, "highest_filled_state_shares": {"O": 0.95, "Si": 0.0, "Hf": 0.01, "Zr": 0.03, "Ga": 0.01}, "lowest_empty_state_shares": {"O": 0.45, "Si": 0.02, "Hf": 0.04, "Zr": 0.4, "Ga": 0.09}, "threshold_shift_V": -0.078, "largest_force_left_eV_per_angstrom": 0.082, "dopants": {"Ga": {"effective_coordination_number": 3.82, "oxygen_bond_angstrom": 1.84, "share_of_its_oxygens_on_Si": 0.12, "share_of_its_oxygens_on_Hf": 0.38}, "Zr": {"effective_coordination_number": 5.26, "oxygen_bond_angstrom": 2.09, "share_of_its_oxygens_on_Si": 0.19, "share_of_its_oxygens_on_Hf": 0.63}}, "Si_O_Si_bridges": 45, "oxygens_on_one_Si": 6, "O_O_bonds": 0}, "structure_from_the_learned_potentials": {"cell_angstrom": [10.5, 10.5, 29.0], "elements": "O O O O O Si Si Si Si O Si Si O O O O O O O O Si Si O O Si Si O O O O Si O O Si Si O O Si O O Si Si Si Si O Si O O O O O O Si Si O O O Si O O O O O Si O O O O O Si O O Hf O Hf Hf Hf Hf O O O O O O O O O O O Hf O O O O O O O O O O O O O O Hf Hf Hf O O O O O Hf Hf Hf O O O O O Hf Hf Hf Hf Hf Hf O Hf O Hf Hf O O O O O Hf Hf O O Hf O O O O O O O O O Zr Zr O O O O Zr O O O Zr Ga Zr Zr O O Ga", "tags": "01101001111001001110010101100011110000111111101110000111000000000011100122111121112121122122212112121221121221212121121212212222112211112122211211111111111111111111111", "positions_angstrom": [[1.5, 6.109, 8.541], [0.381, 1.382, 11.436], [10.254, 9.316, 11.68], [9.453, 1.032, 5.214], [10.417, 4.279, 11.772], [4.208, 8.184, 6.219], [9.647, 2.476, 6.009], [9.242, 4.991, 10.909], [1.24, 8.712, 11.121], [4.731, 8.186, 11.565], [7.111, 3.77, 9.323], [3.072, 6.487, 8.408], [7.533, 4.379, 7.91], [10.305, 5.121, 14.173], [8.498, 3.562, 5.595], [2.8, 2.696, 7.533], [2.213, 9.976, 11.225], [0.307, 2.552, 13.892], [4.073, 5.437, 11.83], [9.347, 2.106, 7.572], [7.524, 4.675, 6.324], [10.034, 3.796, 13.298], [7.769, 8.031, 7.653], [5.97, 4.719, 10.004], [6.704, 9.218, 7.682], [0.208, 6.968, 8.883], [8.16, 5.619, 11.965], [3.265, 4.152, 5.449], [8.193, 6.123, 5.939], [9.105, 8.671, 5.413], [1.986, 1.103, 11.384], [4.534, 2.739, 10.771], [9.202, 0.411, 9.687], [5.274, 1.488, 9.949], [9.963, 10.041, 5.725], [0.976, 9.902, 5.206], [5.645, 8.907, 6.498], [2.952, 1.328, 8.398], [5.537, 0.234, 10.951], [2.331, 1.614, 9.864], [5.064, 4.222, 11.278], [3.656, 6.971, 11.366], [9.68, 0.377, 11.206], [7.387, 4.657, 13.085], [9.738, 6.143, 9.887], [2.338, 2.895, 5.976], [8.474, 0.539, 12.225], [3.7, 6.781, 9.802], [7.083, 5.556, 14.344], [3.351, 7.867, 7.572], [0.69, 3.065, 5.844], [9.98, 10.101, 7.347], [4.397, 5.188, 6.087], [5.84, 9.12, 10.738], [5.942, 8.947, 9.126], [6.068, 3.938, 12.503], [5.934, 4.643, 5.884], [2.359, 10.478, 5.821], [3.961, 5.355, 7.655], [3.424, 9.337, 5.399], [2.252, 0.192, 7.453], [2.692, 1.472, 5.226], [4.458, 0.77, 8.661], [8.807, 7.499, 6.546], [10.143, 7.243, 7.409], [4.354, 6.725, 5.472], [0.773, 8.29, 9.632], [8.492, 3.78, 10.156], [6.586, 2.231, 9.318], [9.003, 0.622, 8.129], [7.481, 0.161, 7.699], [2.118, 7.473, 11.803], [4.065, 5.059, 23.365], [5.215, 3.308, 23.79], [8.363, 8.629, 19.815], [8.438, 5.077, 19.632], [0.584, 3.333, 18.199], [0.553, 10.447, 18.237], [10.465, 3.318, 23.794], [1.66, 10.307, 20.094], [7.124, 1.487, 18.358], [1.747, 3.335, 20.065], [2.773, 3.316, 23.741], [6.98, 5.091, 18.291], [5.536, 5.059, 21.976], [9.528, 10.326, 19.629], [9.505, 7.008, 19.563], [5.534, 8.561, 21.974], [10.462, 10.317, 23.789], [5.661, 10.308, 18.515], [8.02, 10.315, 23.74], [8.062, 8.565, 21.782], [5.536, 1.562, 21.971], [1.295, 0.399, 15.699], [2.77, 10.312, 23.737], [8.511, 0.091, 14.82], [4.167, 10.318, 19.964], [2.814, 1.568, 21.782], [1.676, 6.81, 20.061], [2.812, 8.566, 21.777], [7.14, 8.57, 18.276], [5.212, 10.311, 23.786], [5.21, 6.809, 23.789], [6.987, 8.298, 14.321], [5.756, 6.817, 18.43], [1.4, 10.317, 22.264], [3.164, 1.599, 19.668], [8.063, 5.063, 21.784], [10.461, 6.814, 23.79], [6.928, 10.267, 20.186], [8.018, 6.818, 23.74], [4.484, 5.0, 17.745], [6.654, 3.312, 22.264], [10.402, 6.775, 15.105], [1.404, 3.318, 22.266], [1.33, 3.469, 16.303], [1.943, 5.082, 18.15], [8.065, 1.567, 21.783], [6.985, 6.856, 20.153], [8.022, 3.315, 23.741], [3.182, 5.016, 19.722], [4.063, 8.56, 23.362], [9.313, 8.564, 23.368], [8.497, 1.668, 19.766], [6.65, 6.811, 22.265], [9.316, 5.064, 23.368], [2.769, 6.816, 23.733], [4.068, 1.561, 23.365], [4.324, 3.363, 19.806], [5.843, 3.296, 18.274], [6.651, 10.313, 22.264], [0.284, 8.566, 21.978], [7.02, 3.301, 20.086], [3.519, 3.386, 15.064], [4.066, 6.234, 14.973], [9.872, 4.986, 18.101], [9.317, 1.566, 23.369], [3.022, 8.583, 19.631], [0.286, 1.57, 21.978], [2.814, 5.061, 21.78], [1.399, 6.815, 22.261], [9.261, 7.142, 16.61], [4.604, 1.538, 18.123], [0.284, 5.065, 21.976], [9.58, 3.309, 19.888], [1.477, 6.552, 16.188], [6.566, 10.367, 16.55], [8.443, 3.463, 13.424], [4.219, 6.75, 19.816], [1.77, 1.546, 18.204], [0.578, 6.683, 18.22], [7.864, 1.454, 16.416], [10.031, 8.544, 14.205], [1.495, 8.633, 18.151], [9.549, 9.696, 16.988], [4.528, 8.599, 18.181], [2.024, 2.13, 14.746], [2.607, 1.608, 12.768], [7.226, 8.719, 11.462], [9.635, 1.815, 17.717], [3.055, 4.971, 16.142], [5.791, 6.695, 14.82], [8.28, 9.23, 13.035], [7.72, 8.654, 16.244], [6.272, 7.196, 16.502], [6.691, 2.948, 16.39], [10.261, 10.104, 15.268]]}, "structure_after_r2SCAN": {"cell_angstrom": [10.5, 10.5, 29.0], "elements": "O O O O O Si Si Si Si O Si Si O O O O O O O O Si Si O O Si Si O O O O Si O O Si Si O O Si O O Si Si Si Si O Si O O O O O O Si Si O O O Si O O O O O Si O O O O O Si O O Hf O Hf Hf Hf Hf O O O O O O O O O O O Hf O O O O O O O O O O O O O O Hf Hf Hf O O O O O Hf Hf Hf O O O O O Hf Hf Hf Hf Hf Hf O Hf O Hf Hf O O O O O Hf Hf O O Hf O O O O O O O O O Zr Zr O O O O Zr O O O Zr Ga Zr Zr O O Ga", "tags": "01101001111001001110010101100011110000111111101110000111000000000011100122111121112121122122212112121221121221212121121212212222112211112122211211111111111111111111111", "positions_angstrom": [[1.5, 6.109, 8.541], [0.439, 1.421, 11.471], [10.304, 9.356, 11.672], [9.453, 1.032, 5.214], [10.478, 4.332, 11.786], [4.208, 8.184, 6.219], [9.647, 2.476, 6.009], [9.282, 5.005, 10.915], [1.295, 8.738, 11.117], [4.793, 8.19, 11.55], [7.153, 3.776, 9.337], [3.072, 6.487, 8.408], [7.533, 4.379, 7.91], [10.428, 5.276, 14.163], [8.498, 3.562, 5.595], [2.8, 2.696, 7.533], [2.255, 10.012, 11.228], [0.489, 2.722, 13.975], [4.144, 5.457, 11.848], [9.347, 2.106, 7.572], [7.524, 4.675, 6.324], [10.15, 3.913, 13.343], [7.769, 8.031, 7.653], [6.034, 4.734, 10.038], [6.704, 9.218, 7.682], [0.22, 6.985, 8.885], [8.2, 5.626, 11.968], [3.265, 4.152, 5.449], [8.193, 6.123, 5.939], [9.105, 8.671, 5.413], [2.043, 1.142, 11.397], [4.586, 2.76, 10.791], [9.237, 0.446, 9.692], [5.293, 1.505, 9.945], [9.963, 10.041, 5.725], [0.976, 9.902, 5.206], [5.645, 8.907, 6.498], [2.952, 1.328, 8.398], [5.571, 0.257, 10.949], [2.357, 1.642, 9.868], [5.14, 4.233, 11.315], [3.714, 6.982, 11.365], [9.734, 0.434, 11.203], [7.467, 4.687, 13.125], [9.758, 6.174, 9.902], [2.338, 2.895, 5.976], [8.546, 0.601, 12.246], [3.702, 6.767, 9.804], [7.179, 5.599, 14.374], [3.351, 7.867, 7.572], [0.69, 3.065, 5.844], [9.98, 10.101, 7.347], [4.397, 5.188, 6.087], [5.912, 9.148, 10.774], [6.008, 8.95, 9.161], [6.156, 3.948, 12.534], [5.934, 4.643, 5.884], [2.359, 10.478, 5.821], [3.961, 5.355, 7.655], [3.424, 9.337, 5.399], [2.252, 0.192, 7.453], [2.692, 1.472, 5.226], [4.458, 0.77, 8.661], [8.807, 7.499, 6.546], [10.143, 7.243, 7.409], [4.354, 6.725, 5.472], [0.809, 8.303, 9.637], [8.547, 3.788, 10.15], [6.61, 2.241, 9.312], [9.003, 0.622, 8.129], [7.481, 0.161, 7.699], [2.178, 7.509, 11.81], [4.594, 5.195, 23.466], [5.744, 3.444, 23.89], [8.835, 8.76, 19.902], [8.903, 5.209, 19.729], [1.011, 3.452, 18.295], [0.996, 10.57, 18.268], [10.994, 3.453, 23.894], [2.153, 10.444, 20.166], [7.559, 1.622, 18.455], [2.229, 3.467, 20.164], [3.302, 3.451, 23.841], [7.428, 5.22, 18.404], [6.064, 5.195, 22.076], [10.01, 10.441, 19.686], [9.985, 7.156, 19.639], [6.063, 8.696, 22.074], [10.99, 10.452, 23.889], [6.119, 10.444, 18.638], [8.548, 10.451, 23.84], [8.59, 8.7, 21.882], [6.065, 1.698, 22.071], [1.59, 0.548, 15.747], [3.299, 10.448, 23.837], [8.831, 0.155, 14.879], [4.652, 10.453, 20.092], [3.343, 1.703, 21.882], [2.166, 6.934, 20.142], [3.341, 8.702, 21.877], [7.582, 8.688, 18.372], [5.741, 10.447, 23.887], [5.739, 6.945, 23.889], [7.247, 8.406, 14.431], [6.215, 6.939, 18.537], [1.929, 10.453, 22.364], [3.614, 1.718, 19.759], [8.592, 5.199, 21.885], [10.99, 6.949, 23.89], [7.436, 10.406, 20.282], [8.547, 6.954, 23.84], [4.908, 5.083, 17.831], [7.183, 3.447, 22.364], [10.724, 6.866, 15.163], [1.932, 3.454, 22.366], [1.656, 3.595, 16.37], [2.383, 5.185, 18.23], [8.594, 1.702, 21.883], [7.482, 6.99, 20.253], [8.551, 3.451, 23.841], [3.649, 5.133, 19.798], [4.592, 8.696, 23.463], [9.842, 8.7, 23.468], [8.964, 1.786, 19.841], [7.178, 6.947, 22.365], [9.845, 5.199, 23.469], [3.298, 6.952, 23.833], [4.597, 1.697, 23.465], [4.801, 3.486, 19.926], [6.286, 3.428, 18.387], [7.18, 10.448, 22.364], [0.813, 8.702, 22.078], [7.513, 3.433, 20.186], [3.77, 3.541, 15.008], [4.343, 6.423, 15.112], [10.316, 5.128, 18.206], [9.846, 1.702, 23.469], [3.485, 8.722, 19.723], [0.815, 1.706, 22.078], [3.343, 5.197, 21.88], [1.928, 6.951, 22.361], [9.589, 7.25, 16.651], [5.041, 1.661, 18.233], [0.813, 5.201, 22.076], [10.053, 3.43, 19.976], [1.794, 6.615, 16.259], [6.968, 10.491, 16.669], [8.57, 3.539, 13.494], [4.698, 6.865, 19.911], [2.202, 1.679, 18.288], [1.043, 6.802, 18.307], [8.256, 1.577, 16.488], [10.326, 8.622, 14.244], [1.943, 8.76, 18.227], [9.958, 9.806, 17.042], [4.974, 8.741, 18.3], [2.25, 2.284, 14.756], [2.693, 1.652, 12.767], [7.281, 8.802, 11.57], [10.05, 1.934, 17.809], [3.421, 5.066, 16.213], [6.066, 6.87, 14.927], [8.461, 9.307, 13.077], [8.091, 8.766, 16.332], [6.64, 7.309, 16.603], [7.088, 3.064, 16.485], [10.592, 10.182, 15.291]]}, "run_times": ["melt and quench of 2 cells with the learned potential PET-MAD, 64 runs (167 atoms): 3,161 to 8,061 s each on 4 vCPUs (AMD EPYC).", "r²SCAN relaxation, 128 runs (167 atoms): 102 to 1,540 s each on 16 vCPUs (AMD EPYC, Intel Xeon).", "HSE06 single point, 4 runs (167 atoms): 429 to 644 s each on 16 vCPUs (AMD EPYC)."]}